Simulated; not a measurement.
{"formula": "CdSiAs2", "space_group": "I-42d", "property": "shifts of the vibrations at Γ with pressure", "method": {"name": "harmonic modes at Γ, from force constants by perturbation theory in r²SCAN, in cells with 2% less and more volume, with the shape and atoms relaxed", "program": "The DFT code, with our own scripts for the modes and their slopes", "known_error": "In our tests on 14 insulators without moments, half of 62 measured slopes, all under 10 cm⁻¹ per GPa, were met within 0.4, and nine in ten within 1.1."}, "notes": ["A Grüneisen parameter is −d ln ν/d ln V, and a slope is that times the frequency over the bulk modulus, both at zero pressure and 0 K.", "In our tests, two codes' Grüneisen parameters differed by up to 0.15 for lines above 170 cm⁻¹, and mostly by up to 0.4 for those from 90 to 150, and none under 90 was compared. For a line near 90 cm⁻¹ that pressure softens fast, they were −5.9 and −4.4.", "Polar modes are taken at their transverse frequencies."], "values": {"highest_mode_slope_cm-1_per_GPa": 6.9, "highest_mode_gruneisen_parameter": 1.22, "least_gruneisen_parameter_of_modes_from_50_cm-1": -1.9, "modes": [{"frequency_cm-1": 51, "symmetry": "E", "allowed_in": "Raman and infrared", "gruneisen_parameter": -1.9, "slope_cm-1_per_GPa": -1.4, "kinetic_energy_and_motion": "Cd 64%, As 34%"}, {"frequency_cm-1": 83, "symmetry": "B2", "allowed_in": "Raman and infrared", "gruneisen_parameter": 0.2, "slope_cm-1_per_GPa": 0.2, "kinetic_energy_and_motion": "Cd 43%, As 39%, Si 18%"}, {"frequency_cm-1": 116, "symmetry": "E", "allowed_in": "Raman and infrared", "gruneisen_parameter": 0.5, "slope_cm-1_per_GPa": 0.8, "kinetic_energy_and_motion": "As 51%, Cd 33%, Si 16%"}, {"frequency_cm-1": 179, "symmetry": "E", "allowed_in": "Raman and infrared", "gruneisen_parameter": 1.2, "slope_cm-1_per_GPa": 3.1, "kinetic_energy_and_motion": "As 59%, Cd 32%"}, {"frequency_cm-1": 193, "symmetry": "E", "allowed_in": "Raman and infrared", "gruneisen_parameter": 1.59, "slope_cm-1_per_GPa": 4.5, "kinetic_energy_and_motion": "As 68%, Cd 32%"}, {"frequency_cm-1": 194, "symmetry": "A1", "allowed_in": "Raman", "gruneisen_parameter": 1.27, "slope_cm-1_per_GPa": 3.6, "kinetic_energy_and_motion": "As 100%"}, {"frequency_cm-1": 200, "symmetry": "B2", "allowed_in": "Raman and infrared", "gruneisen_parameter": 1.02, "slope_cm-1_per_GPa": 3.0, "kinetic_energy_and_motion": "As 80%, Cd 18%"}, {"frequency_cm-1": 367, "symmetry": "B2", "allowed_in": "Raman and infrared", "gruneisen_parameter": 1.49, "slope_cm-1_per_GPa": 8.0, "kinetic_energy_and_motion": "Si 70%, As 30%; stretches Si–As"}, {"frequency_cm-1": 367, "symmetry": "E", "allowed_in": "Raman and infrared", "gruneisen_parameter": 1.51, "slope_cm-1_per_GPa": 8.1, "kinetic_energy_and_motion": "Si 82%, As 18%; stretches Si–As"}, {"frequency_cm-1": 386, "symmetry": "E", "allowed_in": "Raman and infrared", "gruneisen_parameter": 1.22, "slope_cm-1_per_GPa": 6.9, "kinetic_energy_and_motion": "Si 80%, As 19%; stretches Si–As"}], "other_modes_as_cm-1_and_gruneisen_parameter": [[77, 0.3], [183, 1.05], [214, 0.96], [221, 1.43], [380, 1.24]], "bulk_modulus_GPa": 68, "percent_change_of_axes_for_1_percent_of_volume": {"a": 0.3, "c": 0.4}}, "structure": {"cell": {"a": 5.918, "c": 10.934}, "sites": [["Cd", "4a", 0, 0, 0], ["Si", "4b", 0, 0, 0.5], ["As", "8d", 0.2905, 0.25, 0.125]], "relaxed_in": "r²SCAN", "starting_structure": "a calculated one from the Materials Project"}, "ground_state": {"method": "r²SCAN", "program": "dft", "energy_above_hull_meV_per_atom": 0, "magnetic_order": "none"}, "notes_on_the_results": {"notes": ["A separate calculation of its harmonic spectrum, by frozen waves, found no imaginary mode at its own wavevectors.", "The remaining notes are on the crystal's structure and ground state.", "At its size, the gap in r²SCAN is typically 20 to 40% too narrow, by our tests, and can be under half the real one."]}, "run_times": {"this_property": ["r²SCAN relaxation in a fixed cell, 7 runs (8 atoms, 200 k-points): from 11 s (1 step) to 25 s (2 steps) on 4 vCPUs (AMD EPYC), summing to 1.9 min.", "r²SCAN DFPT Γ-point phonons with their ground state, 4 runs (8 atoms): from 2.1 min (147 k-points) to 5.8 min (432 k-points) on 16 vCPUs (AMD EPYC), summing to 17 min.", "Together these used 4.8 vCPU-hours."]}}